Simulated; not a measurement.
{"formula": "Ba3SnO", "space_group": "Pm-3m", "property": "thermal expansion", "method": {"name": "harmonic phonons by finite displacements in r²SCAN+rVV10", "program": "Our DFT code for the forces and phonopy 4.13 for the interpolation, with our own scripts for the force constants and sums", "known_error": "In our tests of r²SCAN, 11 of 136 crystals with a measured structure had an imaginary mode, and in 7 crystals whose lowest mode was at 20i to 73i cm⁻¹, VASP's lay within 9 cm⁻¹ of it."}, "notes": ["The electrons are smeared by 0.15 eV, which weakens any anomaly that comes from the Fermi surface.", "In a metal an imaginary mode can depend on the functional: in our test on a compound without moments, one of about 70i cm⁻¹ in r²SCAN was a real 75 in PBEsol.", "The k-points can move a metal's low modes far: in our tests a denser mesh raised one by half in one metal, and made a large imaginary one real in another.", "The values leave out spin–orbit coupling."], "caution": "The crystal's structure or ground state is in some doubt; see the notes after the results.", "values": {"mean_linear_expansion_at_300_K_1e-6_per_K": null}, "structure": {"cell": {"a": 5.436}, "sites": [["Ba", "3c", 0, 0.5, 0.5], ["Sn", "1a", 0, 0, 0], ["O", "1b", 0.5, 0.5, 0.5]], "relaxed_in": "r²SCAN+rVV10", "starting_structure": "a measured one from the Crystallography Open Database"}, "ground_state": {"method": "r²SCAN+rVV10", "program": "our DFT code", "energy_above_hull_meV_per_atom": 0, "magnetic_order": "none"}, "notes_on_the_results": {"notes": ["No expansion was calculated, since the quasi-harmonic approximation needs every phonon to be real.", "There are imaginary modes at 1 of the 5 wavevectors that were calculated. The lowest calculated mode is 12i cm⁻¹ at R. It has 100% of its kinetic energy on Ba. Ba moves furthest. So the crystal, as calculated, would probably distort at 0 K, unless zero-point motion prevents it. Heat can make such a structure stable, which harmonic phonons can't show.", "The remaining notes are on the crystal's structure and ground state.", "The ground state's bands, in r²SCAN+rVV10, touch or overlap only slightly, and that functional can close a real gap."]}, "run_times": {"this_property": ["Our DFT code, r²SCAN+rVV10 single point, 2 runs (5 atoms): 12 s (1,024 k-points) and 19 s (3,456 k-points) on 4 vCPUs (AMD EPYC).", "Our DFT code, r²SCAN+rVV10 single point, 14 runs: from 18 s (5 atoms, 1,024 k-points) to 2.8 min (10 atoms, 1,728 k-points) on 16 vCPUs, summing to 15 min.", "phonopy, phonon spectrum and thermal properties from given force constants (5 atoms): 1 s on 4 vCPUs (AMD EPYC).", "phonopy, phonon density of states from given force constants (5 atoms): 1 s on 4 vCPUs (AMD EPYC).", "Together these used 4.1 vCPU-hours."]}}